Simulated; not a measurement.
{"formula": "Rb2WO4", "space_group": "C2/m", "property": "point defect", "of": {"defect": "interstitial Rb"}, "method": {"name": "r²SCAN supercell at one k-point, searched from several starting structures in PBEsol, corrected for its size, and set against HSE06's band edges", "program": "VASP 6.6.1, with our DFT code for the band edges and the permittivity, and pydefect 0.10.1 for the correction"}, "notes": ["Charges from +1 to −1 were calculated, in a supercell of 56 atoms whose images lie 10.1 Å apart. There, at one mean-value k-point, away from Γ, VASP relaxed seven defect structures with PBEsol, and then, with r²SCAN, the best at each charge that the defect held. A relaxation stops, often at its first step in the second functional, once it is predicted to gain under 4 meV more in the first or 8 meV in the second, and that gain is counted. One that runs out of steps may have up to 50 meV left. The size correction (after Kumagai and Oba) uses a static permittivity of 5.0 to 8.0 by axis.", "Only its likeliest places were calculated, so a lower one may have been missed. Only the nearest neighbours are listed, so longer bonds may be left out. In such a compound of W, HSE06's gap may be too wide as well as too narrow, and the levels' depths err with it. The edges' error also passes into the formation energies of charged states, and of those with a shallow or localised carrier.", "The remaining notes are on the crystal's structure and ground state.", "In a wide-gap oxide of Ti, V, Nb, Ta, Mo or W, the gap in r²SCAN is typically 0 to 15% below the measured edge of absorption, by our tests."], "values": {"host_band_gap_eV": 6.17, "stable_charges": [1, 0], "further_charges_may_be_stable": true, "transition_levels": [{"charges": "+1/0", "above_valence_band_eV": 4.73, "below_conduction_band_eV": 1.44, "kind": "electron localised at the defect"}], "formation_energy_with_fermi_level_at_valence_band_top_eV": {"+1": -2.9, "0": 1.83, "-1": 8.83}, "formation_energy_with_fermi_level_in_mid_gap_eV": 0.19, "growth_for_these_energies": {"favours_the_defect": "most", "chemical_potentials_from_elements_at_0_K_eV": {"Rb": -0.08}, "in_equilibrium_with": ["elemental W", "solid Rb₄WO₅ from the Materials Project"]}, "opposite_growth": {"chemical_potentials_from_elements_at_0_K_eV": {"Rb": -2.86}, "in_equilibrium_with": ["O₂ gas at 1000 K and 1 bar", "solid Rb₂W₂O₇ from the Materials Project"], "adds_to_formation_energy_eV": 2.78}, "unpaired_electrons": {"+1": 0, "0": 1}, "capture_of_a_carrier": {"charge_before": 0, "captures": "hole", "zero_phonon_line_eV": 4.73, "relaxation_energy_eV": 1.47, "mean_phonon_energy_meV": 61, "huang_rhys_factor": 24.3, "classical_barrier_to_nonradiative_capture_eV": 1.8, "emission_peak_if_radiative_eV": 3.26, "emission_width_at_300_K_eV": 0.77}}, "structure": {"cell": {"a": 12.874, "b": 6.27, "c": 7.874, "beta": 115.82}, "sites": [["Rb", "4i", 0.0104, 0, 0.2368], ["Rb", "4i", 0.3444, 0, 0.2553], ["W", "4i", 0.3257, 0, 0.7774], ["O", "4i", 0.1746, 0, 0.6258], ["O", "4i", 0.4097, 0, 0.6472], ["O", "8j", 0.1421, 0.2681, 0.0782]], "relaxed_in": "r²SCAN", "starting_structure": "a measured one from the Crystallography Open Database"}, "ground_state": {"method": "r²SCAN", "program": "our DFT code", "energy_above_hull_meV_per_atom": 0, "magnetic_order": "none"}, "notes_on_the_results": {"notes": ["Aligned by the mean electrostatic potential, HSE06's valence-band top lies 0.71 eV below r²SCAN's, and its conduction-band bottom 0.23 eV above r²SCAN's, whose gap is 5.24 eV with the supercell's settings. These values leave out spin–orbit coupling, which hardly changes the ground state's gap. Unless it is said below, a deep level stays put while those edges move, so its depth changes by that edge's shift.", "At the level (+1/0) the electron is localised on a single W (one with 4 O neighbours). Its energy is taken from the orbital that it fills, in the distorted cell with that orbital empty, since r²SCAN would spread it out, and moves with the conduction-band bottom from r²SCAN to HSE06. It isn't known whether the defect can turn negative, since no starting structure put a second electron into the first one's distortion.", "At a charge of +1, it has 4 O at 2.67 Å and 4 Rb at 3.09 to 3.12 Å. At a charge of 0 the defect has the localised electron. 64% of its orbital is on one W, with 30% in all on four O nearby. The W's 4 bonds to O, of 1.79 Å, lengthen by 0.05 Å.", "From its element at 0 K, whatever else that would form, it costs 0.08 eV less.", "At a charge of 0 the defect can capture a hole from the valence-band top, which frees 4.73 eV. The atoms then move, by 4.8 amu^½ Å in mass-weighted distance, and give 1.47 eV to phonons, so the emission peaks at 3.26 eV. Of that relaxation, 0.36 eV is the correction for the cell's size, mostly for the ions' polarisation beyond it. The motion and its forces are only those within the cell. By the forces that set off that motion, the phonons' mean energy is 61 meV, and so the Huang–Rhys factor is 24. That makes the band 0.70 eV wide at half its height in the cold, and 0.77 eV at 300 K. The two states' parabolas cross 1.8 eV up, which is the classical barrier to capture without light. Any error in HSE06's gap passes into these energies. Stiff modes rule the phonons' mean energy, so the Huang–Rhys factor is a lower bound. The hole is taken from its band's edge, though by this method it first traps itself in this crystal, by 0.66 eV, which would lower the zero-phonon line by as much. In our tests in GaN, this method's emission peaks were 0.15 to 0.9 eV too low.", "By this method an electron also traps itself in the perfect crystal, by 0.80 eV, so no more than the rest of its depth binds it to the defect.", "O₂ is taken as no richer than at 1000 K and 1 bar, and all else is at 0 K. With the Fermi level less than 2.90 eV above the valence-band top its energy is below zero, so it would form until it had pushed the Fermi level back."], "on_the_method": {"known_error": "This sort of defect wasn't checked systematically, but donors' levels deeper than 0.1 eV were 0.4 eV from measured ones on average, and anion vacancies' 0.6 eV; formation energies were 0.5 eV off for Schottky and Frenkel pairs, nearly all in halides, and a like calculation of neutral oxygen vacancies was 0.8 eV off."}}, "run_times": {"this_property": ["Our DFT code, r²SCAN single point (14 atoms, 36 k-points): 11 s on 4 vCPUs (Intel Xeon Platinum 8259CL).", "Our DFT code, HSE06 single point with band energies (14 atoms, 3×3×3 k-mesh, bands at 3 k-points): 88 s on 16 vCPUs (Intel Xeon).", "Our DFT code, r²SCAN single point with band energies (14 atoms, 75 k-points, bands at 4 k-points): 16 s on 4 vCPUs (Intel Xeon 6975P-C).", "Our DFT code, r²SCAN DFPT Γ-point phonons, permittivity and Born charges with their ground state (14 atoms, 36 k-points, further k-points of its own for the field's response): 51 s on 4 vCPUs (Intel Xeon 6975P-C).", "pydefect, finite-size charge corrections, 14 runs: 2 to 3 s each on 4 vCPUs, summing to 29 s.", "Its runs, timed or not, include those on the perfect crystal, and any on an element, but not those behind its hull of competing phases."]}}